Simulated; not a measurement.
{"formula": "GeV4S8", "space_group": "F-43m", "property": "infrared spectrum", "method": {"name": "r²SCAN+U (U = 1 eV on V), from the harmonic vibrations at Γ and the Born charges, with those charges from Berry phases, and with the electronic permittivity in PBEsol+U (U = 2.4 eV on V)", "program": "dft", "known_error": "In our tests of r²SCAN on 200 measured infrared and Raman lines of 41 crystals, half of the frequencies were within 1.6% and nine in ten within 7%, soft ones worst, but no intensity was compared with a measurement; none of those tests was on a magnet or was in r²SCAN+U."}, "notes": ["By symmetry, the optical modes are 18A + 18B, seen in both Raman and infrared spectra.", "Only a few kinds of bond are examined in naming a mode's motion, so it may also stretch others.", "The lines are at their harmonic, transverse frequencies. Stability away from Γ wasn't calculated. Intensities are areas, averaged over directions and for a mole of the formula as it's written. A relative one has the largest as 100. Brackets give the direction of the field that is absorbed. Only the main shares of the kinetic energy are given.", "The remaining notes are on the crystal's structure and ground state.", "r²SCAN can choose the wrong magnetic order, or give one to a crystal that really has none."], "caution": "The crystal's structure or ground state is in some doubt; see the notes after the results.", "values": {"infrared_active_lines": 36, "strongest_line_cm-1": 338, "its_intensity_km_per_mol": 445, "total_intensity_km_per_mol": 2606, "highest_polar_longitudinal_frequency_cm-1": 419, "lines": [{"frequency_cm-1": 119, "symmetry": "B (⊥ b)", "relative_intensity": 0, "raman_active": true, "kinetic_energy": "V 60%, S 40%"}, {"frequency_cm-1": 126, "symmetry": "B (⊥ b)", "relative_intensity": 6, "raman_active": true, "kinetic_energy": "V 56%, S 38%"}, {"frequency_cm-1": 131, "symmetry": "A (∥ b)", "relative_intensity": 2, "raman_active": true, "kinetic_energy": "V 40%, Ge 31%, S 29%"}, {"frequency_cm-1": 135, "symmetry": "A (∥ b)", "relative_intensity": 0, "raman_active": true, "kinetic_energy": "V 54%, S 41%"}, {"frequency_cm-1": 138, "symmetry": "B (⊥ b)", "relative_intensity": 0, "raman_active": true, "kinetic_energy": "Ge 39%, S 31%, V 30%"}, {"frequency_cm-1": 142, "symmetry": "B (⊥ b)", "relative_intensity": 0, "raman_active": true, "kinetic_energy": "Ge 44%, S 33%, V 23%"}, {"frequency_cm-1": 162, "symmetry": "A (∥ b)", "relative_intensity": 1, "raman_active": true, "kinetic_energy": "V 66%, S 31%"}, {"frequency_cm-1": 176, "symmetry": "A (∥ b)", "relative_intensity": 1, "raman_active": true, "kinetic_energy": "S 46%, V 43%"}, {"frequency_cm-1": 182, "symmetry": "B (⊥ b)", "relative_intensity": 4, "raman_active": true, "kinetic_energy": "S 48%, V 44%"}, {"frequency_cm-1": 187, "symmetry": "A (∥ b)", "relative_intensity": 1, "raman_active": true, "kinetic_energy": "V 74%, S 25%"}, {"frequency_cm-1": 203, "symmetry": "B (⊥ b)", "relative_intensity": 1, "raman_active": true, "kinetic_energy": "S 53%, V 42%"}, {"frequency_cm-1": 219, "symmetry": "B (⊥ b)", "relative_intensity": 1, "raman_active": true, "kinetic_energy": "S 99%"}, {"frequency_cm-1": 223, "symmetry": "A (∥ b)", "relative_intensity": 0, "raman_active": true, "kinetic_energy": "S 88%"}, {"frequency_cm-1": 225, "symmetry": "B (⊥ b)", "relative_intensity": 2, "raman_active": true, "kinetic_energy": "S 100%"}, {"frequency_cm-1": 230, "symmetry": "A (∥ b)", "relative_intensity": 3, "raman_active": true, "kinetic_energy": "V 53%, S 47%"}, {"frequency_cm-1": 240, "symmetry": "A (∥ b)", "relative_intensity": 0, "raman_active": true, "kinetic_energy": "S 94%"}, {"frequency_cm-1": 241, "symmetry": "A (∥ b)", "relative_intensity": 0, "raman_active": true, "kinetic_energy": "S 93%"}, {"frequency_cm-1": 264, "symmetry": "B (⊥ b)", "relative_intensity": 41, "raman_active": true, "kinetic_energy": "S 67%, V 30%", "motion": "stretches V–S"}, {"frequency_cm-1": 280, "symmetry": "A (∥ b)", "relative_intensity": 41, "raman_active": true, "kinetic_energy": "S 52%, V 47%", "motion": "stretches V–S"}, {"frequency_cm-1": 284, "symmetry": "B (⊥ b)", "relative_intensity": 12, "raman_active": true, "kinetic_energy": "S 61%, V 39%", "motion": "stretches V–S"}, {"frequency_cm-1": 290, "symmetry": "A (∥ b)", "relative_intensity": 2, "raman_active": true, "kinetic_energy": "S 73%, V 27%", "motion": "stretches V–S"}, {"frequency_cm-1": 294, "symmetry": "A (∥ b)", "relative_intensity": 23, "raman_active": true, "kinetic_energy": "S 84%", "motion": "stretches V–S"}, {"frequency_cm-1": 298, "symmetry": "B (⊥ b)", "relative_intensity": 46, "raman_active": true, "kinetic_energy": "S 77%, V 18%", "motion": "stretches V–S"}, {"frequency_cm-1": 304, "symmetry": "B (⊥ b)", "relative_intensity": 25, "raman_active": true, "kinetic_energy": "S 68%, V 28%", "motion": "stretches V–S"}, {"frequency_cm-1": 305, "symmetry": "A (∥ b)", "relative_intensity": 6, "raman_active": true, "kinetic_energy": "S 70%, V 28%", "motion": "stretches V–S"}, {"frequency_cm-1": 311, "symmetry": "B (⊥ b)", "relative_intensity": 41, "raman_active": true, "kinetic_energy": "S 56%, V 41%", "motion": "stretches V–S"}, {"frequency_cm-1": 318, "symmetry": "A (∥ b)", "relative_intensity": 0, "raman_active": true, "kinetic_energy": "S 72%, V 28%", "motion": "stretches V–S"}, {"frequency_cm-1": 326, "symmetry": "B (⊥ b)", "relative_intensity": 32, "raman_active": true, "kinetic_energy": "S 72%, V 25%", "motion": "stretches V–S"}, {"frequency_cm-1": 330, "symmetry": "B (⊥ b)", "relative_intensity": 54, "raman_active": true, "kinetic_energy": "S 71%, Ge 26%", "motion": "stretches Ge–S"}, {"frequency_cm-1": 331, "symmetry": "A (∥ b)", "relative_intensity": 64, "raman_active": true, "kinetic_energy": "S 70%, Ge 28%", "motion": "stretches Ge–S"}, {"frequency_cm-1": 338, "symmetry": "B (⊥ b)", "relative_intensity": 100, "raman_active": true, "kinetic_energy": "S 71%, Ge 26%", "motion": "stretches Ge–S"}, {"frequency_cm-1": 340, "symmetry": "A (∥ b)", "relative_intensity": 2, "raman_active": true, "kinetic_energy": "S 97%", "motion": "stretches Ge–S and V–S"}, {"frequency_cm-1": 384, "symmetry": "A (∥ b)", "relative_intensity": 0, "raman_active": true, "kinetic_energy": "S 82%, V 17%", "motion": "stretches V–S"}, {"frequency_cm-1": 409, "symmetry": "B (⊥ b)", "relative_intensity": 13, "raman_active": true, "kinetic_energy": "S 60%, V 40%", "motion": "stretches V–S"}, {"frequency_cm-1": 411, "symmetry": "B (⊥ b)", "relative_intensity": 21, "raman_active": true, "kinetic_energy": "S 59%, V 41%", "motion": "stretches V–S"}, {"frequency_cm-1": 415, "symmetry": "A (∥ b)", "relative_intensity": 39, "raman_active": true, "kinetic_energy": "S 58%, V 41%", "motion": "stretches V–S"}]}, "structure": {"cell": {"a": 9.794}, "sites": [["Ge", "4a", 0, 0, 0], ["V", "16e", 0.3925, 0.3925, 0.3925], ["S", "16e", 0.134, 0.134, 0.134], ["S", "16e", 0.626, 0.626, 0.626]], "relaxed_in": "r²SCAN", "starting_structure": "a calculated one from the Materials Project"}, "measured": ["The measured highest infrared-active phonon that isn't an LO mode is 455 cm⁻¹, at 100 K, by infrared reflectivity, on a single crystal (Reschke et al., arXiv:1704.08602, 2017).", "A measured frequency includes anharmonicity, which a harmonic one leaves out, and a mode that the measurement doesn't see can lie higher."], "ground_state": {"method": "r²SCAN", "program": "dft", "energy_above_hull_meV_per_atom": 4, "magnetic_order": "antiferromagnetic", "kind_of_order_is_decided_in_this_method": false}, "notes_on_the_results": {"notes": ["In r²SCAN the gap is under 0.3 eV, so the crystal was relaxed again in r²SCAN+U, with a U of 1 eV on V. These results are for that crystal, and the structure that is given is the one from which it began. The new cell is 2.9% larger, with the space group C2, and its gap on the k-mesh is 0.61 eV. Any axes, sites and symmetries in these results are that group's. HSE06 gave no electronic permittivity. The response to a field didn't converge with the k-points of our usual mesh, and no finer one was run. So PBEsol stood in for HSE06, with a U of 2.4 eV on V. In our tests PBEsol+U's value was 8 to 34% above HSE06's in seven magnets, and 81% in one with a narrow gap, so it doesn't compare well with another crystal's in HSE06.", "The Born charges, as means over directions and each element's atoms, are 2.91 for Ge, 1.72 for V and −1.22 for S. A line's dipole needn't follow from the mean Born charges, since their principal values run from 0.57 to 3.18 for V and from −2.31 to −0.08 for S. A flat surface's strongest phonon polariton, at which the permittivity is −1, lies at 345 cm⁻¹.", "In r²SCAN+U the crystal relaxed again into space group F222. So the given structure's own values may differ.", "The remaining notes are on the crystal's structure and ground state.", "The magnetic order is undecided, since the states that were compared may fill their orbitals differently.", "In its magnetic order, a distortion strains the crystal by up to 0.9% and shifts atoms by up to 0.03 Å, which is averaged out in the structure that is given.", "Calculated moments can open a gap as narrow as this crystal's in one that is really a metal, as r²SCAN's do in TaSe₂, though a real gap may also be wider."]}, "run_times": {"this_property": ["r²SCAN+U single point, 3 runs (26 atoms, 36 k-points, spin-polarised): 27 to 42 s each on 4 vCPUs (AMD EPYC), summing to 1.7 min.", "r²SCAN+U single point, 4 runs (26 atoms, spin-polarised): from 13 s (24 k-points) to 40 s (128 k-points) on 16 vCPUs (AMD EPYC), summing to 94 s.", "r²SCAN+U search for the lowest filling of the orbitals, 2 runs (26 atoms, spin-polarised, light settings): 2.2 min (9 k-points) and 6.7 min (8 k-points) on 4 vCPUs (AMD EPYC).", "r²SCAN+U relaxation, 4 runs (26 atoms, spin-polarised): from 43 s (96 k-points, 2 steps) to 73 s (36 k-points, 7 steps) on 16 vCPUs (AMD EPYC), summing to 3.8 min.", "r²SCAN+U single point with band energies, 3 runs (26 atoms, 96 k-points, spin-polarised): from 38 s (bands at 10 k-points) to 64 s (bands at 78 k-points) on 16 vCPUs (AMD EPYC), summing to 2.4 min.", "r²SCAN+U finite-difference Γ-point phonons with their ground state (26 atoms, 96 k-points, spin-polarised): 2.9 h on 16 vCPUs (AMD EPYC).", "r²SCAN+U single point with Berry-phase polarisation, 41 runs (26 atoms, 144 k-points, spin-polarised): 6.7 to 14 min each on 16 vCPUs, summing to 6.3 h.", "HSE06 single point (26 atoms, 24 k-points, spin-polarised): 27 min on 16 vCPUs (AMD EPYC).", "HSE06 DFPT permittivity and Born charges with their ground state (26 atoms, 24 k-points, spin-polarised): 4.9 h on 32 vCPUs (AMD EPYC).", "PBEsol+U single point, 4 runs (26 atoms, 24 k-points, spin-polarised): 26 to 45 s each on 4 vCPUs (AMD EPYC), summing to 2.2 min.", "PBEsol+U single point (26 atoms, 96 k-points, spin-polarised): 25 s on 16 vCPUs (AMD EPYC).", "PBEsol+U search for the lowest filling of the orbitals (26 atoms, 9 k-points, spin-polarised, light settings): 1.9 min on 4 vCPUs (AMD EPYC).", "PBEsol+U single point with band energies, 2 runs (26 atoms, 96 k-points, spin-polarised): 29 s (bands at 15 k-points) and 70 s (bands at 78 k-points) on 16 vCPUs (AMD EPYC).", "PBEsol+U DFPT permittivity and Born charges with their ground state (26 atoms, 96 k-points, 800-point k-mesh for the field's response in a reduced basis, spin-polarised): 28 min on 32 vCPUs (Intel Xeon).", "Together these used 330 vCPU-hours."]}}